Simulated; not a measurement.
{"formula": "RbSbB2O6", "space_group": "Pmn2_1", "property": "band gap under pressure", "method": {"name": "r²SCAN, from cells of slightly less and more volume with the shape and atoms relaxed, at 0 K", "program": "dft", "known_error": "In our tests of r²SCAN on nine mostly stiff crystals without moments, the gap's dE/d ln V was on average 1.0 eV from the measured one and its dE/dP 7 meV per GPa, though a soft crystal's error per GPa can be many times that."}, "notes": ["The slopes leave out spin–orbit coupling, which can change them.", "The remaining notes are on the crystal's structure and ground state.", "The gap in r²SCAN is typically 20 to 30% too narrow, by our tests."], "caution": "Some of these results are doubtful; see the notes after them.", "structure": {"cell": {"a": 7.381, "b": 3.837, "c": 9.429}, "sites": [["Rb", "2a", 0, 0.0619, 0], ["Sb", "2a", 0, 0.3762, 0.4045], ["B", "4b", 0.1698, 0.5181, 0.6858], ["O", "2a", 0, 0.5459, 0.7502], ["O", "2a", 0, 0.8769, 0.4064], ["O", "4b", 0.1852, 0.356, 0.2561], ["O", "4b", 0.1928, 0.3862, 0.5527]], "relaxed_in": "r²SCAN", "starting_structure": "a calculated one from the Materials Cloud three-dimensional crystals database, as copied in the data set Massive Atomic Diversity"}, "values": {"gap_slope_with_pressure_meV_per_GPa": null, "gap_slope_with_log_volume_eV": null, "least_direct_gap_slope_with_log_volume_eV": -8.16, "hydrostatic_bulk_modulus_GPa": 67.4}, "ground_state": {"method": "r²SCAN", "program": "dft", "energy_above_hull_meV_per_atom": 25, "band_gap_eV": 3.7, "band_gap_with_spin_orbit_eV": 3.7, "magnetic_order": "none"}, "notes_on_the_results": {"notes": ["With 2% less and more volume (steps of 0.02 in ln V), and the shape and atoms relaxed, the pressure changes by +1.41 and −1.29 GPa, which is a bulk modulus of 67.4 GPa. Each 1% of volume changes a by 0.24%, b by 0.21% and c by 0.55%.", "The r²SCAN gap changes by +168 meV when squeezed and by −187 meV when stretched. Those make no single slope. The squeezed side alone gives a dE/d ln V of −8.39 eV and the stretched side −9.35, and neither counts as a result.", "The least direct gap changes by +161 meV when squeezed and by −166 meV when stretched, so its dE/d ln V is −8.16 eV and its dE/dP is 121.1 meV per GPa.", "A small strain leads to a lower energy, so the structure may be unstable, and these results are for it with its symmetry kept.", "The remaining notes are on the crystal's structure and ground state.", "The crystal lies 25 meV per atom above another structure of this formula, a measured one (COD 7224085) in space group Cc."]}, "run_times": {"this_property": ["r²SCAN relaxation in a fixed cell, 6 runs (20 atoms, 144 k-points): from 13 s (2 steps) to 28 s (7 steps) on 16 vCPUs (AMD EPYC), summing to 2.0 min.", "r²SCAN single point with band energies, 2 runs (20 atoms): 8 s (36 k-points, bands at 36 k-points) and 9 s (40 k-points, bands at 37 k-points) on 16 vCPUs (AMD EPYC).", "r²SCAN single point with band energies (20 atoms, 36 k-points, bands at 36 k-points): 23 s on 4 vCPUs (AMD EPYC).", "Together these used 38 vCPU-minutes."]}}